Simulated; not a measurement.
{"material": "Ca₂In on SiGe(110)", "family": "metallic compounds on silicon and germanium", "design": {"semiconductor": "SiGe", "face": "(110)", "contact": "Ca2In"}, "name": "Ca₂In on SiGe(110)", "semiconductor": "SiGe", "semiconductor_face": "(110)", "contact": "Ca2In", "contact_structure": "relaxed from COD 7222694", "contact_space_group": "Pnma", "spin": "none, so any magnetic order is left out", "terminating_element": null, "segregated_element": null, "method": "Periodic cells of alternating semiconductor and contact, each with two interfaces and its own orientation of the contact, which takes the strain. The learned potential PET-MAD chose each cell's endings and arrangement. Our DFT code then relaxed all but the semiconductor's middle in r²SCAN (PAW, 480 eV). That build's own runs of the bulk crystals set its energies and levels against tables of the crystals' lattices, energies of formation and HSE06 band edges. Those tables and the comparison with measurements were made beforehand, with older builds of our DFT code. The potential searched cell 1 twice, on slabs with 6 and with 12 Å of the contact, and the first structure was kept unless the second was over 0.02 J/m² lower by that potential. A barrier joins r²SCAN's Fermi level to the bulk's HSE06 band edges through the electrostatic potential in that middle, with spin–orbit coupling in the valence edge. It and the interface energy are means of the cell's two interfaces. The interface energy is against the bulk semiconductor and the strained contact, whose strain energy is the learned potential's, at the chemical potentials given, which are in the middle of any range that is left free, and against the pure element for any added atoms. That with no reservoir has each cell at the potentials that favour it least, of those that the two crystals allow. A relaxation has settled once its forces are under 0.12 eV/Å and the next step promises under 0.03 eV, or once they are under 0.35 eV/Å and two steps have gained under 0.03 eV.", "check_against_measurements": {"summary": "This method failed its comparison with measurements on such contacts. Against published barriers of 12 compound contacts on Si and Ge, half of them sputtered nitrides and most with one reading, it was 0.30 eV off (root mean square). The difference between two contacts was 0.36 eV off, which is worse than the 0.26 eV of predicting none, and had the right sign in only 7 of 18 pairs that differ by 0.2 eV or more. Three of the nitrides, including the worst miss, had an amorphous layer at the interface, which the calculation lacks, but it fails without them too. SiGe and interface energies are unchecked. So these values are this method's, and aren't known to be a real contact's.", "properties": {}}, "notes": ["every interface is clean and at 0 K; the search lets the outer 3 to 4 Å of each crystal mix, which for a reactive metal can take up most or all of the contact, as that may be only 11 Å thick", "the search is short and can miss the lowest arrangement, and the barriers have no image lowering or band bending", "the k-mesh is shifted to leave out the zone's centre, so states at a band's very edge aren't sampled; a negative barrier means that the Fermi level lies in the band, and its size is rough", "VASP supplied the band edges' small steps from the k-mesh to the true extrema, and the spin–orbit shift", "SiGe is an ordered crystal, which stands for the alloy with equal parts"], "caution": "Some of these results are doubtful; see the notes after them.", "electron_barrier_eV": 0.6, "hole_barrier_eV": 0.43, "hse06_band_gap_eV": 1.03, "interface_energy_J_per_m2": -0.06, "interface_energy_with_no_reservoir_J_per_m2": 0.09, "values_are": "means over the cells", "cells_without_a_result": 0, "barrier_standard_error_eV": 0.08, "barrier_standard_error_is": "from the 0.14 eV by which such a contact's cells usually scatter", "chemical_potentials_against_the_elements_eV": {"Si": 0.01, "Ge": 0.01, "Ca": -0.35, "In": -0.71}, "cells": [{"contact_face": "(010)", "contact_strains_percent": [-3.2, -6.1], "area_angstrom2": 65.2, "formula": "Ca21Ge41In8Si39", "electron_barrier_eV": 0.7, "hole_barrier_eV": 0.34, "interface_energy_J_per_m2": -0.13, "rough_electron_barriers_at_the_semiconductors_upper_and_lower_faces_from_the_field_in_its_middle_eV": [0.62, 0.77], "k_mesh": [4, 4, 1], "largest_force_eV_per_angstrom": 0.053, "relaxation_settled": true, "thickest_mixed_layer_angstrom": 2.9, "contact_atoms": 29, "contact_atoms_over_3.6_angstrom_from_the_semiconductors": 10, "structure_from_the_learned_potential": {"lattice_angstrom": [[3.921, 5.545, 0.0], [-7.841, 5.545, 0.0], [-4.279, 1.879, 39.701]], "species": ["Ca", "Ca", "Ca", "Ca", "In", "In", "Ge", "In", "Ca", "Ca", "Ca", "Ca", "Ca", "Si", "Ge", "Ge", "Ge", "Si", "Si", "Ge", "Si", "Si", "Ge", "Si", "Ge", "Si", "Ge", "Si", "Si", "Ge", "Ge", "Si", "Si", "Si", "Ge", "Ge", "Ge", "Si", "Si", "Si", "Ge", "Ge", "Ge", "Si", "Si", "Si", "Ge", "Ge", "Ge", "Si", "Si", "Si", "Ge", "Ge", "Ge", "Si", "Si", "Si", "Ge", "Ge", "Ge", "Si", "Si", "Si", "Ge", "Ge", "Ge", "Si", "Si", "Si", "Ge", "Ge", "Ge", "Ge", "Ge", "Ge", "Si", "Si", "Si", "Si", "Si", "Si", "Ge", "Ge", "Ge", "Ge", "Ge", "Si", "Ge", "Si", "Si", "Ca", "Ca", "Ca", "In", "Ca", "Ge", "Ca", "In", "In", "Ca", "Ca", "Ca", "In", "Ca", "In", "Ca", "Ca", "Ca"], "cartesian_positions_angstrom": [[-1.631, 6.864, -17.474], [-3.688, 4.264, -17.235], [2.022, 6.456, -17.261], [-6.065, 6.796, -17.234], [-3.523, 9.492, -17.15], [-0.33, 3.781, -16.984], [-3.815, 7.045, -15.481], [-2.768, 2.043, -14.566], [2.169, 4.046, -14.563], [-1.833, 9.241, -14.378], [-1.524, 5.323, -14.232], [0.118, 1.384, -13.53], [-4.112, 6.797, -12.637], [-1.965, 2.762, -11.906], [-3.798, 9.81, -11.933], [-0.052, 4.358, -11.914], [-3.894, 4.118, -11.833], [-1.832, 8.167, -11.739], [1.888, 3.01, -11.702], [1.969, 6.916, -9.902], [-3.889, 11.095, -9.888], [-0.005, 5.533, -9.832], [-5.871, 6.986, -9.813], [-3.935, 5.499, -9.802], [-1.966, 6.905, -9.722], [-1.948, 2.751, -7.908], [-3.912, 9.734, -7.876], [-5.862, 8.329, -7.834], [-1.975, 8.326, -7.81], [0.01, 4.152, -7.862], [-3.918, 4.138, -7.831], [-3.916, 5.542, -5.878], [-7.842, 5.553, -5.894], [0.003, 5.54, -5.894], [-1.958, 6.926, -5.868], [-5.872, 6.932, -5.881], [1.961, 6.94, -5.906], [-1.96, 8.317, -3.921], [-5.881, 8.317, -3.921], [-1.96, 2.772, -3.921], [-3.921, 4.158, -3.921], [-3.921, 9.703, -3.921], [-0.0, 4.158, -3.921], [-3.921, 5.545, -1.96], [-0.0, 0.0, -1.96], [-0.0, 5.545, -1.96], [-1.96, 6.931, -1.96], [-5.881, 6.931, -1.96], [1.96, 6.931, -1.96], [-1.96, 8.317, -0.0], [-5.881, 8.317, -0.0], [-1.96, 2.772, -0.0], [-3.921, 4.158, 0.0], [-3.921, 9.703, 0.0], [-0.0, 4.158, 0.0], [-3.921, 5.545, 1.96], [-7.841, 5.545, 1.96], [-0.0, 5.545, 1.96], [-1.96, 6.931, 1.96], [-5.881, 6.931, 1.96], [1.96, 6.931, 1.96], [-1.96, 8.317, 3.921], [1.96, 2.772, 3.921], [-1.96, 2.772, 3.921], [-3.921, 4.158, 3.921], [-3.921, 9.703, 3.921], [0.0, 4.158, 3.921], [-3.923, 5.535, 5.89], [-7.843, 5.561, 5.867], [-0.006, 5.545, 5.88], [-1.967, 6.929, 5.89], [-5.874, 6.935, 5.886], [1.954, 6.94, 5.915], [-0.005, 4.152, 7.834], [-3.916, 9.731, 7.823], [-3.934, 4.137, 7.849], [-5.867, 8.336, 7.843], [-1.981, 8.304, 7.866], [-1.971, 2.76, 7.921], [-7.832, 5.621, 9.754], [-0.024, 5.496, 9.812], [-3.927, 5.493, 9.825], [-1.975, 6.893, 9.821], [-5.842, 6.951, 9.807], [1.917, 6.918, 9.923], [-3.886, 9.8, 11.663], [-0.046, 4.167, 11.794], [-5.82, 8.349, 11.78], [-4.012, 4.215, 11.848], [-2.03, 8.238, 11.843], [-1.962, 2.728, 12.006], [-6.195, 5.976, 13.57], [1.826, 5.347, 13.566], [-2.002, 5.576, 13.606], [-3.952, 8.389, 14.158], [-0.307, 8.503, 14.406], [-1.192, 2.378, 14.542], [1.483, 2.975, 16.487], [-4.886, 5.275, 16.632], [0.424, 6.295, 16.509], [3.624, 5.681, 16.777], [-2.755, 7.653, 16.909], [-1.819, 4.028, 16.89], [-0.729, 2.682, 19.605], [-5.848, 6.365, 19.548], [-3.746, 9.045, 19.612], [1.383, 5.359, 19.516], [-0.329, 8.58, 19.108], [-2.326, 5.76, 20.182]]}, "structure_relaxed_in_r2scan": {"lattice_angstrom": [[3.921, 5.545, 0.0], [-7.841, 5.545, 0.0], [-4.295, 1.891, 39.655]], "species": ["Ca", "Ca", "Ca", "Ca", "In", "In", "Ge", "In", "Ca", "Ca", "Ca", "Ca", "Ca", "Si", "Ge", "Ge", "Ge", "Si", "Si", "Ge", "Si", "Si", "Ge", "Si", "Ge", "Si", "Ge", "Si", "Si", "Ge", "Ge", "Si", "Si", "Si", "Ge", "Ge", "Ge", "Si", "Si", "Si", "Ge", "Ge", "Ge", "Si", "Si", "Si", "Ge", "Ge", "Ge", "Si", "Si", "Si", "Ge", "Ge", "Ge", "Si", "Si", "Si", "Ge", "Ge", "Ge", "Si", "Si", "Si", "Ge", "Ge", "Ge", "Si", "Si", "Si", "Ge", "Ge", "Ge", "Ge", "Ge", "Ge", "Si", "Si", "Si", "Si", "Si", "Si", "Ge", "Ge", "Ge", "Ge", "Ge", "Si", "Ge", "Si", "Si", "Ca", "Ca", "Ca", "In", "Ca", "Ge", "Ca", "In", "In", "Ca", "Ca", "Ca", "In", "Ca", "In", "Ca", "Ca", "Ca"], "cartesian_positions_angstrom": [[-1.617, 6.876, -17.433], [-3.709, 4.288, -17.257], [2.04, 6.482, -17.22], [-6.072, 6.801, -17.2], [-3.482, 9.481, -17.131], [-0.319, 3.814, -16.986], [-3.826, 7.025, -15.475], [-2.836, 1.952, -14.479], [2.177, 4.037, -14.53], [-1.85, 9.257, -14.36], [-1.597, 5.264, -14.198], [0.114, 1.403, -13.472], [-4.102, 6.827, -12.592], [-1.969, 2.769, -11.867], [-3.801, 9.802, -11.916], [-0.043, 4.364, -11.908], [-3.888, 4.136, -11.83], [-1.816, 8.183, -11.728], [1.877, 3.011, -11.681], [1.97, 6.898, -9.882], [-3.882, 11.085, -9.87], [-0.014, 5.534, -9.816], [-5.873, 6.982, -9.8], [-3.93, 5.512, -9.791], [-1.965, 6.912, -9.72], [-1.951, 2.755, -7.898], [-3.91, 9.732, -7.867], [-5.86, 8.332, -7.828], [-1.976, 8.325, -7.805], [0.008, 4.15, -7.861], [-3.922, 4.138, -7.832], [-3.917, 5.539, -5.879], [-7.841, 5.552, -5.89], [0.0, 5.535, -5.893], [-1.958, 6.926, -5.867], [-5.872, 6.933, -5.879], [1.958, 6.938, -5.903], [-1.96, 8.317, -3.921], [-5.881, 8.317, -3.921], [-1.96, 2.772, -3.921], [-3.921, 4.158, -3.921], [-3.921, 9.703, -3.921], [0.0, 4.158, -3.921], [-3.921, 5.545, -1.96], [0.0, 0.0, -1.96], [0.0, 5.545, -1.96], [-1.96, 6.931, -1.96], [-5.881, 6.931, -1.96], [1.96, 6.931, -1.96], [-1.96, 8.317, 0.0], [-5.881, 8.317, 0.0], [-1.96, 2.772, 0.0], [-3.921, 4.158, 0.0], [-3.921, 9.703, 0.0], [0.0, 4.158, 0.0], [-3.921, 5.545, 1.96], [-7.841, 5.545, 1.96], [0.0, 5.545, 1.96], [-1.96, 6.931, 1.96], [-5.881, 6.931, 1.96], [1.96, 6.931, 1.96], [-1.96, 8.317, 3.921], [1.96, 2.772, 3.921], [-1.96, 2.772, 3.921], [-3.921, 4.158, 3.921], [-3.921, 9.703, 3.921], [0.0, 4.158, 3.921], [-3.923, 5.533, 5.883], [-7.84, 5.558, 5.865], [-0.006, 5.542, 5.871], [-1.967, 6.929, 5.887], [-5.872, 6.936, 5.887], [1.955, 6.937, 5.913], [0.001, 4.154, 7.815], [-3.911, 9.73, 7.818], [-3.931, 4.138, 7.839], [-5.863, 8.339, 7.842], [-1.976, 8.305, 7.859], [-1.966, 2.77, 7.909], [-7.824, 5.62, 9.739], [-0.006, 5.501, 9.776], [-3.927, 5.495, 9.803], [-1.969, 6.886, 9.813], [-5.841, 6.956, 9.81], [1.932, 6.928, 9.917], [-3.883, 9.799, 11.66], [-0.031, 4.208, 11.768], [-5.822, 8.372, 11.786], [-4.006, 4.222, 11.837], [-2.016, 8.246, 11.82], [-1.936, 2.753, 12.002], [-6.164, 5.948, 13.555], [1.823, 5.318, 13.59], [-2.005, 5.548, 13.577], [-3.966, 8.385, 14.152], [-0.323, 8.497, 14.389], [-1.244, 2.381, 14.508], [1.475, 2.961, 16.557], [-4.905, 5.273, 16.6], [0.423, 6.262, 16.465], [3.621, 5.637, 16.758], [-2.771, 7.664, 16.914], [-1.825, 4.031, 16.875], [-0.692, 2.692, 19.572], [-5.85, 6.382, 19.538], [-3.757, 9.071, 19.59], [1.396, 5.395, 19.493], [-0.341, 8.597, 19.108], [-2.32, 5.765, 20.181]]}}, {"contact_face": "(101)", "contact_strains_percent": [3.2, -4.2], "area_angstrom2": 65.2, "formula": "Ca18Ge43In8Si42", "electron_barrier_eV": 0.53, "hole_barrier_eV": 0.51, "interface_energy_J_per_m2": -0.04, "k_mesh": [6, 2, 1], "largest_force_eV_per_angstrom": 0.062, "relaxation_settled": true, "thickest_mixed_layer_angstrom": 1.5, "contact_atoms": 26, "contact_atoms_over_3.6_angstrom_from_the_semiconductors": 13, "structure_from_the_learned_potential": {"lattice_angstrom": [[0.0, 5.545, 0.0], [-11.762, 0.0, 0.0], [-1.711, -0.28, 39.82]], "species": ["In", "Ca", "Ca", "Ca", "In", "Ca", "Ca", "Si", "Si", "Si", "Ge", "Ge", "Ge", "Ge", "Ge", "Si", "Si", "Si", "Ge", "Si", "Si", "Si", "Ge", "Ge", "Ge", "Si", "Si", "Si", "Ge", "Ge", "Ge", "Si", "Si", "Si", "Ge", "Ge", "Ge", "Si", "Si", "Si", "Ge", "Ge", "Ge", "Si", "Si", "Si", "Ge", "Ge", "Ge", "Si", "Si", "Si", "Ge", "Ge", "Ge", "Si", "Si", "Si", "Ge", "Ge", "Ge", "Si", "Si", "Si", "Ge", "Ge", "Ge", "Ge", "Ge", "Si", "Ge", "Si", "Si", "Ge", "Si", "Si", "Ge", "Ge", "Si", "Si", "Ge", "Ge", "Si", "Ge", "Si", "Ge", "Ge", "Si", "Si", "Ge", "Si", "Ca", "In", "Ge", "Ca", "Ca", "Ca", "Ca", "In", "In", "Ca", "Ca", "Ca", "In", "Ca", "Ca", "In", "Ca", "Ca", "Ca", "In"], "cartesian_positions_angstrom": [[-2.751, 0.153, -15.728], [-0.108, 3.034, -14.523], [-8.214, 2.993, -14.472], [-3.824, 2.909, -14.323], [-9.947, 0.328, -13.792], [-5.906, 0.141, -13.808], [-1.809, 0.231, -12.795], [-5.926, 2.669, -11.988], [-9.748, 2.508, -11.833], [-1.946, 2.919, -11.86], [-7.929, 4.189, -11.836], [-11.487, 4.149, -11.74], [-4.049, 4.242, -11.762], [-5.926, 1.422, -9.879], [-1.94, 1.446, -9.86], [-7.83, 5.483, -9.814], [-11.724, 5.545, -9.798], [-3.952, 5.598, -9.816], [-9.755, 1.338, -9.751], [-5.879, 2.769, -7.88], [-1.963, 2.781, -7.86], [-9.788, 2.782, -7.84], [-3.922, 4.178, -7.861], [-11.762, 4.156, -7.838], [-7.822, 4.154, -7.824], [-0.001, 0.005, -5.881], [-7.834, 0.01, -5.878], [-3.921, -0.002, -5.884], [-1.963, 1.388, -5.891], [-9.798, 1.39, -5.883], [-5.872, 1.395, -5.898], [-9.802, 2.772, -3.921], [-5.881, 2.772, -3.921], [-1.96, 2.772, -3.921], [0.0, 4.158, -3.921], [-7.841, 4.158, -3.921], [-3.921, 4.158, -3.921], [-7.841, 0.0, -1.96], [-3.921, 0.0, -1.96], [0.0, 0.0, -1.96], [-9.802, 1.386, -1.96], [-5.881, 1.386, -1.96], [-1.96, 1.386, -1.96], [-5.881, 2.772, 0.0], [-1.96, 2.772, 0.0], [-9.802, 2.772, 0.0], [-7.841, 4.158, 0.0], [-3.921, 4.158, 0.0], [0.0, 4.158, 0.0], [-3.921, 0.0, 1.96], [0.0, 0.0, 1.96], [-7.841, 0.0, 1.96], [-5.881, 1.386, 1.96], [-1.96, 1.386, 1.96], [-9.802, 1.386, 1.96], [-1.96, 2.772, 3.921], [-9.802, 2.772, 3.921], [-5.881, 2.772, 3.921], [-3.921, 4.158, 3.921], [0.0, 4.158, 3.921], [-7.841, 4.158, 3.921], [0.0, -0.003, 5.887], [-7.843, -0.007, 5.896], [-3.932, -0.001, 5.883], [-1.964, 1.377, 5.873], [-9.799, 1.382, 5.883], [-5.889, 1.39, 5.894], [-11.758, 4.144, 7.847], [-3.934, 4.156, 7.844], [-1.97, 2.771, 7.821], [-7.849, 4.167, 7.88], [-9.796, 2.762, 7.848], [-5.898, 2.772, 7.867], [-1.967, 1.37, 9.766], [-11.756, 5.556, 9.799], [-3.954, 5.549, 9.8], [-9.796, 1.395, 9.826], [-5.906, 1.387, 9.84], [-7.844, 5.527, 9.877], [-1.986, 2.816, 11.672], [-3.969, 4.122, 11.727], [-11.771, 4.228, 11.791], [-9.78, 2.787, 11.793], [-7.813, 4.15, 11.87], [-5.896, 2.695, 11.861], [-2.169, 1.435, 13.586], [-9.667, 1.397, 13.728], [-3.906, 5.373, 13.762], [-0.054, 0.162, 13.789], [-5.89, 1.248, 13.839], [-7.884, 5.308, 14.009], [-0.032, 3.02, 14.651], [-3.044, 3.45, 15.527], [-5.335, 2.329, 16.067], [-8.211, 2.772, 16.085], [-10.153, 5.607, 16.331], [-2.091, 0.605, 16.598], [-5.804, 5.167, 16.52], [-11.252, 2.816, 17.731], [-8.129, 5.481, 18.835], [-5.804, 2.553, 18.987], [-11.519, 5.6, 19.654], [-2.09, 2.9, 19.46], [-3.804, 5.566, 19.964], [-9.218, 2.745, 20.262], [-6.6, 5.479, 21.701], [-0.067, 2.726, 22.238], [-1.705, 5.496, 22.727], [-4.214, 2.691, 22.263], [-9.952, 5.49, 22.955], [-7.71, 2.736, 23.12]]}, "structure_relaxed_in_r2scan": {"lattice_angstrom": [[0.0, 5.545, 0.0], [-11.762, 0.0, 0.0], [-1.737, -0.283, 39.855]], "species": ["In", "Ca", "Ca", "Ca", "In", "Ca", "Ca", "Si", "Si", "Si", "Ge", "Ge", "Ge", "Ge", "Ge", "Si", "Si", "Si", "Ge", "Si", "Si", "Si", "Ge", "Ge", "Ge", "Si", "Si", "Si", "Ge", "Ge", "Ge", "Si", "Si", "Si", "Ge", "Ge", "Ge", "Si", "Si", "Si", "Ge", "Ge", "Ge", "Si", "Si", "Si", "Ge", "Ge", "Ge", "Si", "Si", "Si", "Ge", "Ge", "Ge", "Si", "Si", "Si", "Ge", "Ge", "Ge", "Si", "Si", "Si", "Ge", "Ge", "Ge", "Ge", "Ge", "Si", "Ge", "Si", "Si", "Ge", "Si", "Si", "Ge", "Ge", "Si", "Si", "Ge", "Ge", "Si", "Ge", "Si", "Ge", "Ge", "Si", "Si", "Ge", "Si", "Ca", "In", "Ge", "Ca", "Ca", "Ca", "Ca", "In", "In", "Ca", "Ca", "Ca", "In", "Ca", "Ca", "In", "Ca", "Ca", "Ca", "In"], "cartesian_positions_angstrom": [[-2.756, 0.139, -15.739], [-0.132, 3.056, -14.515], [-8.246, 3.0, -14.447], [-3.846, 2.886, -14.319], [-10.033, 0.341, -13.852], [-5.926, 0.111, -13.777], [-1.803, 0.238, -12.803], [-5.899, 2.666, -11.966], [-9.755, 2.525, -11.829], [-1.944, 2.917, -11.847], [-7.897, 4.188, -11.828], [-11.513, 4.149, -11.717], [-4.032, 4.235, -11.743], [-5.918, 1.425, -9.864], [-1.937, 1.453, -9.858], [-7.825, 5.479, -9.802], [-11.722, 5.547, -9.777], [-3.941, 5.6, -9.805], [-9.753, 1.342, -9.76], [-5.878, 2.769, -7.864], [-1.958, 2.778, -7.85], [-9.784, 2.778, -7.84], [-3.918, 4.176, -7.857], [-11.761, 4.154, -7.83], [-7.823, 4.154, -7.817], [0.003, 0.002, -5.877], [-7.834, 0.008, -5.876], [-3.919, -0.006, -5.881], [-1.963, 1.384, -5.887], [-9.799, 1.389, -5.882], [-5.87, 1.391, -5.891], [-9.802, 2.772, -3.921], [-5.881, 2.772, -3.921], [-1.96, 2.772, -3.921], [0.0, 4.158, -3.921], [-7.841, 4.158, -3.921], [-3.921, 4.158, -3.921], [-7.841, 0.0, -1.96], [-3.921, 0.0, -1.96], [0.0, 0.0, -1.96], [-9.802, 1.386, -1.96], [-5.881, 1.386, -1.96], [-1.96, 1.386, -1.96], [-5.881, 2.772, 0.0], [-1.96, 2.772, 0.0], [-9.802, 2.772, 0.0], [-7.841, 4.158, 0.0], [-3.921, 4.158, 0.0], [0.0, 4.158, 0.0], [-3.921, 0.0, 1.96], [0.0, 0.0, 1.96], [-7.841, 0.0, 1.96], [-5.881, 1.386, 1.96], [-1.96, 1.386, 1.96], [-9.802, 1.386, 1.96], [-1.96, 2.772, 3.921], [-9.802, 2.772, 3.921], [-5.881, 2.772, 3.921], [-3.921, 4.158, 3.921], [0.0, 4.158, 3.921], [-7.841, 4.158, 3.921], [0.002, -0.003, 5.883], [-7.841, -0.005, 5.891], [-3.928, 0.001, 5.878], [-1.962, 1.378, 5.869], [-9.798, 1.382, 5.878], [-5.888, 1.391, 5.892], [-11.757, 4.142, 7.837], [-3.928, 4.155, 7.833], [-1.966, 2.768, 7.818], [-7.849, 4.166, 7.867], [-9.794, 2.762, 7.838], [-5.893, 2.776, 7.861], [-1.961, 1.367, 9.76], [-11.751, 5.55, 9.782], [-3.946, 5.544, 9.785], [-9.798, 1.394, 9.808], [-5.897, 1.379, 9.82], [-7.838, 5.528, 9.855], [-1.977, 2.813, 11.66], [-3.956, 4.123, 11.711], [-11.768, 4.233, 11.779], [-9.778, 2.777, 11.774], [-7.81, 4.142, 11.839], [-5.889, 2.691, 11.832], [-2.159, 1.444, 13.578], [-9.66, 1.385, 13.709], [-3.896, 5.377, 13.74], [-0.054, 0.155, 13.772], [-5.887, 1.261, 13.826], [-7.896, 5.296, 13.967], [-0.003, 3.012, 14.634], [-3.016, 3.441, 15.493], [-5.284, 2.301, 16.1], [-8.203, 2.726, 16.087], [-10.18, 5.582, 16.321], [-2.11, 0.611, 16.571], [-5.866, 5.14, 16.379], [-11.232, 2.783, 17.713], [-8.14, 5.54, 18.789], [-5.817, 2.525, 18.949], [-11.538, 5.619, 19.742], [-2.045, 2.92, 19.456], [-3.776, 5.59, 20.101], [-9.235, 2.782, 20.263], [-6.65, 5.505, 21.707], [-0.044, 2.738, 22.268], [-1.67, 5.517, 22.819], [-4.194, 2.71, 22.24], [-9.949, 5.512, 23.008], [-7.785, 2.78, 23.19]]}}, {"contact_face": "(100)", "contact_strains_percent": [3.2, -1.2], "area_angstrom2": 108.7, "formula": "Ca41Ge71In18Si70", "electron_barrier_eV": 0.58, "hole_barrier_eV": 0.46, "interface_energy_J_per_m2": -0.01, "k_mesh": [6, 2, 1], "largest_force_eV_per_angstrom": 0.043, "relaxation_settled": true, "thickest_mixed_layer_angstrom": 0.5, "contact_atoms": 59, "contact_atoms_over_3.6_angstrom_from_the_semiconductors": 39, "structure_from_the_learned_potential": {"lattice_angstrom": [[0.0, 5.545, 0.0], [-19.603, 0.0, 0.0], [-8.152, 0.445, 44.79]], "species": ["In", "In", "Ca", "Ca", "Ca", "Ca", "Ca", "Ca", "Ca", "In", "Ca", "Ca", "Si", "Si", "Si", "Ge", "Si", "Ge", "Si", "Ge", "Ge", "Ge", "Si", "Ge", "Ge", "Ge", "Ge", "Si", "Si", "Si", "Si", "Ge", "Ge", "Si", "Si", "Ge", "Ge", "Si", "Si", "Ge", "Ge", "Si", "Si", "Si", "Si", "Si", "Ge", "Ge", "Si", "Ge", "Ge", "Ge", "Si", "Si", "Si", "Si", "Si", "Ge", "Ge", "Ge", "Ge", "Ge", "Si", "Si", "Si", "Si", "Si", "Ge", "Ge", "Ge", "Ge", "Ge", "Si", "Si", "Si", "Si", "Si", "Ge", "Ge", "Ge", "Ge", "Ge", "Si", "Si", "Si", "Si", "Si", "Ge", "Ge", "Ge", "Ge", "Ge", "Si", "Si", "Si", "Si", "Si", "Ge", "Ge", "Ge", "Ge", "Ge", "Si", "Si", "Si", "Si", "Si", "Ge", "Ge", "Ge", "Ge", "Ge", "Si", "Si", "Si", "Si", "Si", "Ge", "Ge", "Ge", "Ge", "Ge", "Ge", "Ge", "Si", "Ge", "Si", "Ge", "Si", "Si", "Ge", "Si", "Si", "Si", "Ge", "Ge", "Ge", "Si", "Ge", "Si", "Si", "Ge", "Si", "Ge", "Ge", "Si", "Ge", "Si", "Si", "Ge", "Si", "Ge", "Ca", "Ca", "In", "Ge", "Ca", "Ca", "Ca", "Ca", "Ca", "Ca", "In", "In", "In", "In", "Ca", "Ca", "Ca", "Ca", "Ca", "Ca", "Ca", "Ca", "In", "In", "In", "In", "Ca", "Ca", "Ca", "Ca", "Ca", "Ca", "Ca", "Ca", "In", "In", "In", "In", "Ca", "Ca", "Ca", "Ca", "Ca", "Ca", "Ca", "Ca", "In", "In"], "cartesian_positions_angstrom": [[-11.851, 0.319, -18.653], [-19.345, 0.186, -18.664], [-2.303, 0.19, -16.626], [-9.446, 0.192, -16.545], [-5.864, 0.187, -16.304], [-13.755, 0.107, -16.28], [-17.483, 0.108, -16.327], [-0.108, 2.916, -15.832], [-11.622, 2.871, -15.546], [-7.854, 3.029, -15.569], [-4.06, 2.977, -14.774], [-15.576, 2.921, -15.083], [-3.938, 0.119, -13.839], [-11.681, 5.441, -13.934], [0.004, 5.373, -13.947], [-1.841, 1.416, -13.815], [-15.659, 0.048, -13.833], [-9.654, 1.364, -13.743], [-7.872, 5.26, -13.74], [-17.745, 1.455, -13.78], [-13.578, 1.405, -13.686], [-6.131, 1.37, -13.638], [-1.933, 2.78, -11.833], [-3.919, 4.2, -11.828], [-11.693, 4.171, -11.833], [0.008, 4.196, -11.825], [-15.671, 4.181, -11.83], [-13.674, 2.801, -11.771], [-17.656, 2.784, -11.798], [-5.899, 2.762, -11.712], [-9.792, 2.694, -11.745], [-7.868, 4.093, -11.666], [-1.958, 1.408, -9.844], [-3.903, 5.536, -9.826], [0.004, 5.567, -9.854], [-13.706, 1.395, -9.815], [-17.631, 1.403, -9.828], [-11.756, 5.528, -9.834], [-15.673, 5.554, -9.848], [-5.861, 1.367, -9.768], [-9.809, 1.366, -9.762], [-7.843, 5.546, -9.771], [-1.948, 2.771, -7.861], [-17.64, 2.781, -7.861], [-5.869, 2.772, -7.825], [-13.724, 2.766, -7.844], [0.005, 4.174, -7.879], [-3.904, 4.153, -7.852], [-9.805, 2.777, -7.826], [-15.676, 4.165, -7.87], [-11.768, 4.154, -7.856], [-7.834, 4.151, -7.824], [-11.766, -0.002, -5.888], [-7.839, 0.002, -5.874], [-3.91, 0.001, -5.887], [0.005, -0.002, -5.895], [-15.686, -0.001, -5.893], [-13.725, 1.384, -5.88], [-9.803, 1.382, -5.875], [-5.871, 1.381, -5.873], [-1.949, 1.39, -5.89], [-17.641, 1.393, -5.892], [-9.802, 2.772, -3.921], [-5.881, 2.772, -3.921], [-1.96, 2.772, -3.921], [-17.643, 2.772, -3.921], [-13.722, 2.772, -3.921], [-11.762, 4.158, -3.921], [-7.841, 4.158, -3.921], [-3.921, 4.158, -3.921], [0.0, 4.158, -3.921], [-15.682, 4.158, -3.921], [-7.841, 0.0, -1.96], [-3.921, 0.0, -1.96], [0.0, 0.0, -1.96], [-15.682, 0.0, -1.96], [-11.762, 0.0, -1.96], [-9.802, 1.386, -1.96], [-5.881, 1.386, -1.96], [-1.96, 1.386, -1.96], [-17.643, 1.386, -1.96], [-13.722, 1.386, -1.96], [-5.881, 2.772, 0.0], [-1.96, 2.772, 0.0], [-17.643, 2.772, 0.0], [-13.722, 2.772, 0.0], [-9.802, 2.772, 0.0], [-7.841, 4.158, 0.0], [-3.921, 4.158, 0.0], [0.0, 4.158, 0.0], [-15.682, 4.158, 0.0], [-11.762, 4.158, 0.0], [-3.921, 0.0, 1.96], [0.0, 0.0, 1.96], [-15.682, 0.0, 1.96], [-11.762, 0.0, 1.96], [-7.841, 0.0, 1.96], [-5.881, 1.386, 1.96], [-1.96, 1.386, 1.96], [-17.643, 1.386, 1.96], [-13.722, 1.386, 1.96], [-9.802, 1.386, 1.96], [-1.96, 2.772, 3.921], [-17.643, 2.772, 3.921], [-13.722, 2.772, 3.921], [-9.802, 2.772, 3.921], [-5.881, 2.772, 3.921], [-3.921, 4.158, 3.921], [0.0, 4.158, 3.921], [-15.682, 4.158, 3.921], [-11.762, 4.158, 3.921], [-7.841, 4.158, 3.921], [-0.009, -0.025, 5.901], [-15.675, 0.005, 5.88], [-11.766, 0.014, 5.891], [-7.861, 0.016, 5.862], [-3.915, -0.019, 5.896], [-1.96, 1.369, 5.878], [-17.647, 1.367, 5.867], [-13.714, 1.409, 5.905], [-9.819, 1.413, 5.91], [-5.88, 1.372, 5.868], [-15.676, 4.152, 7.83], [-7.859, 4.168, 7.804], [-17.645, 2.744, 7.824], [-0.021, 4.086, 7.855], [-5.876, 2.785, 7.799], [-3.904, 4.116, 7.855], [-13.702, 2.814, 7.875], [-9.84, 2.823, 7.886], [-11.77, 4.255, 7.909], [-1.974, 2.676, 7.886], [-15.625, 0.018, 9.768], [-7.848, 0.11, 9.685], [-17.637, 1.291, 9.734], [-5.839, 1.368, 9.707], [-13.744, 1.517, 9.887], [-0.01, 5.387, 9.882], [-2.015, 1.224, 9.841], [-3.985, 5.374, 9.898], [-11.795, 0.116, 9.91], [-9.803, 1.546, 9.928], [-17.512, 2.746, 11.629], [-7.634, 4.331, 11.618], [-15.68, 4.318, 11.808], [-5.964, 2.556, 11.774], [-0.056, 3.918, 11.877], [-2.133, 2.591, 11.81], [-13.788, 2.719, 12.036], [-11.908, 4.306, 11.891], [-9.8, 3.075, 11.951], [-4.005, 4.089, 12.02], [-9.774, 0.424, 12.996], [-19.627, 1.033, 12.852], [-16.487, 1.067, 13.551], [-6.819, 0.723, 13.329], [-3.957, 0.963, 13.799], [-13.617, 0.274, 13.915], [-7.668, 3.346, 14.393], [-17.613, 3.781, 14.479], [-1.723, 3.658, 14.7], [-11.464, 3.181, 14.813], [-14.541, 3.303, 16.12], [-4.645, 3.474, 16.105], [-0.037, 0.813, 16.012], [-9.962, 0.44, 16.186], [-16.503, 0.735, 16.825], [-6.658, 0.616, 16.517], [-3.029, 0.712, 17.418], [-12.931, 0.572, 17.56], [-19.028, 3.528, 17.863], [-9.167, 3.272, 17.856], [-5.571, 3.439, 19.206], [-15.33, 3.401, 19.338], [-2.366, 3.466, 19.461], [-12.117, 3.366, 19.473], [-16.953, 0.636, 20.029], [-7.207, 0.669, 19.769], [-0.522, 0.706, 20.004], [-10.38, 0.578, 20.032], [-3.971, 0.646, 21.071], [-13.926, 0.636, 21.294], [-18.152, 3.436, 21.604], [-8.383, 3.394, 21.506], [-2.044, 3.405, 22.85], [-11.899, 3.4, 22.695], [-5.188, 3.397, 22.624], [-15.126, 3.438, 22.92], [-0.296, 0.65, 23.166], [-9.997, 0.628, 23.268], [-16.686, 0.674, 23.722], [-6.827, 0.622, 23.153], [-3.432, 0.602, 24.888], [-12.727, 0.627, 25.04], [-18.913, 3.524, 25.267], [-9.39, 3.399, 25.228], [-5.742, 3.368, 25.801], [-15.148, 3.405, 26.096], [-2.477, 3.368, 26.632], [-12.128, 3.396, 26.899]]}, "structure_relaxed_in_r2scan": {"lattice_angstrom": [[0.0, 5.545, 0.0], [-19.603, 0.0, 0.0], [-7.476, 0.365, 44.82]], "species": ["In", "In", "Ca", "Ca", "Ca", "Ca", "Ca", "Ca", "Ca", "In", "Ca", "Ca", "Si", "Si", "Si", "Ge", "Si", "Ge", "Si", "Ge", "Ge", "Ge", "Si", "Ge", "Ge", "Ge", "Ge", "Si", "Si", "Si", "Si", "Ge", "Ge", "Si", "Si", "Ge", "Ge", "Si", "Si", "Ge", "Ge", "Si", "Si", "Si", "Si", "Si", "Ge", "Ge", "Si", "Ge", "Ge", "Ge", "Si", "Si", "Si", "Si", "Si", "Ge", "Ge", "Ge", "Ge", "Ge", "Si", "Si", "Si", "Si", "Si", "Ge", "Ge", "Ge", "Ge", "Ge", "Si", "Si", "Si", "Si", "Si", "Ge", "Ge", "Ge", "Ge", "Ge", "Si", "Si", "Si", "Si", "Si", "Ge", "Ge", "Ge", "Ge", "Ge", "Si", "Si", "Si", "Si", "Si", "Ge", "Ge", "Ge", "Ge", "Ge", "Si", "Si", "Si", "Si", "Si", "Ge", "Ge", "Ge", "Ge", "Ge", "Si", "Si", "Si", "Si", "Si", "Ge", "Ge", "Ge", "Ge", "Ge", "Ge", "Ge", "Si", "Ge", "Si", "Ge", "Si", "Si", "Ge", "Si", "Si", "Si", "Ge", "Ge", "Ge", "Si", "Ge", "Si", "Si", "Ge", "Si", "Ge", "Ge", "Si", "Ge", "Si", "Si", "Ge", "Si", "Ge", "Ca", "Ca", "In", "Ge", "Ca", "Ca", "Ca", "Ca", "Ca", "Ca", "In", "In", "In", "In", "Ca", "Ca", "Ca", "Ca", "Ca", "Ca", "Ca", "Ca", "In", "In", "In", "In", "Ca", "Ca", "Ca", "Ca", "Ca", "Ca", "Ca", "Ca", "In", "In", "In", "In", "Ca", "Ca", "Ca", "Ca", "Ca", "Ca", "Ca", "Ca", "In", "In"], "cartesian_positions_angstrom": [[-10.924, 0.378, -18.61], [-19.66, 0.252, -18.616], [-2.52, 0.248, -16.67], [-9.48, 0.084, -16.088], [-6.001, 0.245, -16.302], [-13.632, 0.18, -16.55], [-17.263, 0.201, -16.567], [-0.054, 2.916, -15.827], [-11.58, 2.85, -15.656], [-7.617, 3.031, -15.509], [-4.073, 3.017, -14.791], [-15.565, 2.986, -14.844], [-3.971, 0.158, -13.832], [-11.677, 5.376, -13.849], [-0.004, 5.385, -13.972], [-1.86, 1.437, -13.836], [-15.648, 0.114, -13.856], [-9.748, 1.399, -13.634], [-7.866, 5.323, -13.619], [-17.763, 1.44, -13.825], [-13.523, 1.379, -13.738], [-6.124, 1.408, -13.552], [-1.941, 2.796, -11.838], [-3.925, 4.233, -11.825], [-11.724, 4.138, -11.77], [0.003, 4.209, -11.841], [-15.67, 4.2, -11.859], [-13.686, 2.764, -11.786], [-17.659, 2.788, -11.834], [-5.896, 2.804, -11.644], [-9.812, 2.691, -11.642], [-7.883, 4.093, -11.602], [-1.96, 1.423, -9.846], [-3.896, 5.548, -9.803], [0.004, 5.576, -9.864], [-13.729, 1.384, -9.817], [-17.63, 1.41, -9.854], [-11.772, 5.523, -9.799], [-15.684, 5.539, -9.848], [-5.857, 1.369, -9.737], [-9.821, 1.351, -9.697], [-7.845, 5.556, -9.724], [-1.944, 2.779, -7.86], [-17.643, 2.777, -7.873], [-5.864, 2.775, -7.803], [-13.736, 2.759, -7.845], [0.007, 4.183, -7.886], [-3.902, 4.156, -7.842], [-9.812, 2.781, -7.793], [-15.686, 4.162, -7.869], [-11.783, 4.15, -7.834], [-7.834, 4.146, -7.797], [-11.774, -0.002, -5.88], [-7.838, 0.005, -5.862], [-3.905, 0.004, -5.882], [0.007, -0.003, -5.896], [-15.689, -0.003, -5.893], [-13.732, 1.385, -5.88], [-9.808, 1.378, -5.86], [-5.87, 1.378, -5.863], [-1.946, 1.393, -5.892], [-17.644, 1.396, -5.897], [-9.802, 2.772, -3.921], [-5.881, 2.772, -3.921], [-1.96, 2.772, -3.921], [-17.643, 2.772, -3.921], [-13.722, 2.772, -3.921], [-11.762, 4.158, -3.921], [-7.841, 4.158, -3.921], [-3.921, 4.158, -3.921], [0.0, 4.158, -3.921], [-15.682, 4.158, -3.921], [-7.841, 0.0, -1.96], [-3.921, 0.0, -1.96], [0.0, 0.0, -1.96], [-15.682, 0.0, -1.96], [-11.762, 0.0, -1.96], [-9.802, 1.386, -1.96], [-5.881, 1.386, -1.96], [-1.96, 1.386, -1.96], [-17.643, 1.386, -1.96], [-13.722, 1.386, -1.96], [-5.881, 2.772, 0.0], [-1.96, 2.772, 0.0], [-17.643, 2.772, 0.0], [-13.722, 2.772, 0.0], [-9.802, 2.772, 0.0], [-7.841, 4.158, 0.0], [-3.921, 4.158, 0.0], [0.0, 4.158, 0.0], [-15.682, 4.158, 0.0], [-11.762, 4.158, 0.0], [-3.921, 0.0, 1.96], [0.0, 0.0, 1.96], [-15.682, 0.0, 1.96], [-11.762, 0.0, 1.96], [-7.841, 0.0, 1.96], [-5.881, 1.386, 1.96], [-1.96, 1.386, 1.96], [-17.643, 1.386, 1.96], [-13.722, 1.386, 1.96], [-9.802, 1.386, 1.96], [-1.96, 2.772, 3.921], [-17.643, 2.772, 3.921], [-13.722, 2.772, 3.921], [-9.802, 2.772, 3.921], [-5.881, 2.772, 3.921], [-3.921, 4.158, 3.921], [0.0, 4.158, 3.921], [-15.682, 4.158, 3.921], [-11.762, 4.158, 3.921], [-7.841, 4.158, 3.921], [-0.005, -0.023, 5.893], [-15.673, 0.003, 5.884], [-11.765, 0.015, 5.884], [-7.856, 0.017, 5.861], [-3.913, -0.017, 5.893], [-1.96, 1.366, 5.868], [-17.642, 1.366, 5.865], [-13.714, 1.41, 5.904], [-9.817, 1.41, 5.904], [-5.881, 1.374, 5.867], [-15.672, 4.154, 7.839], [-7.855, 4.17, 7.804], [-17.635, 2.741, 7.821], [-0.013, 4.08, 7.836], [-5.876, 2.787, 7.795], [-3.904, 4.113, 7.846], [-13.7, 2.819, 7.87], [-9.829, 2.826, 7.869], [-11.763, 4.256, 7.896], [-1.97, 2.674, 7.867], [-15.621, 0.015, 9.784], [-7.84, 0.108, 9.684], [-17.627, 1.288, 9.734], [-5.838, 1.367, 9.704], [-13.744, 1.532, 9.888], [0.004, 5.378, 9.844], [-2.001, 1.213, 9.814], [-3.977, 5.37, 9.882], [-11.786, 0.133, 9.882], [-9.789, 1.56, 9.915], [-17.496, 2.731, 11.631], [-7.592, 4.357, 11.636], [-15.679, 4.315, 11.828], [-5.976, 2.543, 11.772], [-0.027, 3.922, 11.847], [-2.109, 2.624, 11.733], [-13.729, 2.749, 12.048], [-11.864, 4.31, 11.842], [-9.77, 3.069, 11.944], [-3.981, 4.091, 12.023], [-9.773, 0.42, 12.981], [-19.649, 1.042, 12.751], [-16.554, 1.036, 13.601], [-6.813, 0.683, 13.29], [-3.946, 1.024, 13.704], [-13.646, 0.242, 13.839], [-7.697, 3.276, 14.388], [-17.645, 3.744, 14.474], [-1.683, 3.68, 14.612], [-11.458, 3.179, 14.776], [-14.554, 3.167, 15.979], [-4.53, 3.509, 16.049], [0.073, 0.832, 15.908], [-9.861, 0.445, 16.162], [-16.436, 0.672, 16.809], [-6.562, 0.594, 16.464], [-2.876, 0.724, 17.27], [-12.816, 0.543, 17.492], [-18.998, 3.518, 17.885], [-9.194, 3.277, 17.888], [-5.632, 3.441, 19.069], [-15.321, 3.336, 19.245], [-2.396, 3.447, 19.298], [-12.11, 3.366, 19.548], [-16.943, 0.563, 20.001], [-7.243, 0.674, 19.684], [-0.476, 0.686, 20.092], [-10.337, 0.58, 20.181], [-4.04, 0.652, 20.84], [-13.866, 0.575, 21.177], [-18.052, 3.387, 21.754], [-8.356, 3.383, 21.577], [-2.074, 3.417, 22.523], [-11.776, 3.363, 22.773], [-5.168, 3.389, 22.416], [-14.916, 3.379, 22.94], [-0.222, 0.664, 23.327], [-9.892, 0.61, 23.456], [-16.576, 0.602, 23.582], [-6.737, 0.614, 23.123], [-3.206, 0.629, 24.88], [-12.831, 0.572, 24.986], [-19.641, 3.49, 25.402], [-9.366, 3.397, 25.436], [-5.706, 3.384, 25.538], [-15.713, 3.32, 26.133], [-2.906, 3.359, 26.916], [-12.297, 3.36, 26.908]]}}], "notes_on_the_results": {"notes": ["in cell 1 part of the thin contact has sheared or left its crystal's sites, and the interface energy includes what that gained", "in 1 of its 3 cells the two crystals have mixed, so the interface isn't abrupt: the barrier there is that of the mixed layer found, and not of the contact's own crystal and face, and the interface energy includes the heat of that reaction, as far as this thin cell and short search let it go", "the search could add or remove atoms at the chemical potentials given, as if from a reservoir, and the interface energy includes what that gained; had the two crystals been their only source, with pure elements left over, the same cells would give 0.09 J/m², or less if those elements reacted in turn"]}, "run_times": ["structure search with the learned potential PET-MAD, 3 runs (109 to 200 atoms): 466 to 1,033 s each on 16 vCPUs (AMD EPYC, Intel Xeon).", "r²SCAN relaxation in our DFT code (111 atoms): 69 s on 16 vCPUs (AMD EPYC).", "r²SCAN single point in our DFT code (111 atoms): 208 s on 16 vCPUs (AMD EPYC).", "r²SCAN relaxation in our DFT code (200 atoms): 242 s on 60 vCPUs (AMD EPYC).", "r²SCAN single point in our DFT code (200 atoms): 258 s on 60 vCPUs (AMD EPYC).", "structure search with the learned potential PET-MAD (109 atoms): 730 s on 16 vCPUs (AMD EPYC).", "r²SCAN relaxation of a contact's cell in our DFT code (109 atoms): 165 s on 16 vCPUs (Intel Xeon).", "r²SCAN single point of a contact's cell in our DFT code (109 atoms): 473 s on 16 vCPUs (Intel Xeon).", "r²SCAN single point of the bulk semiconductor in our DFT code (2 atoms): 9 s on 16 vCPUs (Intel Xeon).", "r²SCAN single points of the bulk references in our DFT code, 4 runs (1 to 12 atoms): 3 to 11 s each on 8 vCPUs (AMD EPYC, Intel Xeon).", "r²SCAN single points of the bulk references in our DFT code, 2 runs (2 atoms): 3 to 4 s each on 16 vCPUs (AMD EPYC)."]}